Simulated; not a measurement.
{"fragment": "SiH3", "formula": "SiH3", "face": "hexagonal MoSi₂(10-11)", "about": "Part of a network of reactions for the thermal atomic layer deposition of MoSi2 on itself. The slab was cut from the crystal at rev-vdW-DF2's lattice (a = 4.612, c = 6.600 Å), and is 6.8 Å thick, with its lowest 45% of atoms held and Si outermost. In rev-vdW-DF2 it had the lowest surface energy, by only 0.7%, of 24 endings of 6 low-index faces that aren't polar, each in its smallest cell, at chemical potentials midway between those of the film's equilibria with its two neighbouring solids. In rev-vdW-DF2's tests of this slab with Cl, CO and an adatom, a finer k-mesh than the energies' moved an energy of adsorption by up to 0.02 eV (1.5%), a wider cell (where the site was the same) by 0.02 eV (1.3%), and more held layers by 0.03 eV (2.0%), where the percentages are of those energies' mean size. The solid MoSi2 of a cycle's reactions is the usual form, against which this one's static energy is +0.028 eV an atom in rev-vdW-DF2. The film is taken to be this form of the crystal, though it may grow in another, or be amorphous.", "method": "Plane-wave PAW DFT. rev-vdW-DF2 made the structures and vibrations, from starts that learned potentials proposed, and r²SCAN+rVV10, optB88-vdW and RPBE are single points on those structures. optB88-vdW is close kin to rev-vdW-DF2, so their agreement shows little, and RPBE has no dispersion, so it binds large fragments too weakly. A star marks what is adsorbed. Each fragment is alone in its cell on a clean face, where a film that grows is crowded and rough. Energies are electronic, with no zero-point energy unless they say so. The slab is Mo18Si42, with its lowest 27 atoms held, in a cell of 1.07 nm² by 22.5 Å, with a dipole correction. Its k-mesh is 2×2 shifted for structures and 3×3 for energies, which are extrapolated from a Gaussian smearing of 0.2 eV. Each energy had a search for lower electronic states. rev-vdW-DF2's also tested for a magnet, and the other methods have spin only where it found one. Free molecules and solids were relaxed in rev-vdW-DF2 too, in cells and meshes of their own, and each method has one cutoff for them and the slab. Atoms count as bonded within 1.22 times the sum of their covalent radii plus 0.1 Å, and hollows of different stacking aren't told apart. Wavenumbers are with the slab held still, so by the reduced mass the stretch of a bond to one of its atoms is too low, by up to about half where that atom is much the lighter.", "search": "The learned potential PET-MAD relaxed 32 starts, which were made by docking it at random sites. It then tried 16 changes to the lowest. Another learned potential relaxed 96 more starts. DFT relaxed 5 of the proposed structures.", "known_errors": ["Against 9 binding energies of H, O and small molecules on Ru, Rh and Ir, derived from measurements, the mean absolute error was 0.33 eV (29% of the mean size) in rev-vdW-DF2, 0.49 (43%) in r²SCAN+rVV10, 0.33 (29%) in optB88-vdW and 0.29 (25%) in RPBE. In rev-vdW-DF2, all of them were too strong. RPBE's error is mostly that of NH₃ and two alkanes, which it binds too weakly or not at all. In rev-vdW-DF2, 7 differences between them of over 0.2 eV (0.61 on average) were 25% off, and 100% had the right sign. So rev-vdW-DF2 missed our pass mark (0.2 eV and 25%, with differences under 50% off and 85% right in sign). Trends between faces are barely tested. No measured case had a halogen, a precursor or a large ligand, or was on Mo or a compound.", "A random 75 early fragments were searched again, about three times as hard and from another seed. In rev-vdW-DF2 that found a state over 0.1 eV lower (3% of a mean formation energy) in 6 of them, by at most 0.8 eV. The larger ones among them had had about 50 to 65 starts on PET-MAD, where later ones have 112."], "first_starts_that_became_something_else_on_PET-MAD": {"SiH2* + H*": 3}, "formation_energy_eV": {"reaction": "SiH4(g) → SiH3* + 0.5 H2(g)", "rev-vdW-DF2": -0.8, "r²SCAN+rVV10": -0.92, "optB88-vdW": -0.71, "RPBE": -0.27, "range": "0.65 eV, 96% of their mean size (0.21 eV without RPBE)", "signs": "agree"}, "in_rev-vdW-DF2": {"bonded": "Si to 1 Mo and 1 Si; H to 1 Mo", "bonds_to_the_slab_Å": {"Si1–Si(s)": [2.33], "Si1–Mo(s)": [2.7], "H4–Mo(s)": [1.84]}, "own_bonds_Å": {"Si1–H2": 1.5, "Si1–H3": 1.5, "Si1–H4": 1.69}, "bader_charge_e": -0.15, "bader_charges_e": {"Si1": 1.65, "H2": -0.64, "H3": -0.63, "H4": -0.53}, "work_function_eV": {"clean": 5.07, "with_it": 4.86}, "d_band_centre_of_the_bonded_atoms_when_clean_eV": -0.1, "largest_move_of_a_slab_atom_Å": 0.66, "wavenumbers_cm-1": "106 120 301 331 448 570 637 904 970 1491 2119 2131", "poses_and_their_eV_above_it_on_the_structures_mesh": [["Si to 1 Mo and 1 Si; H to 1 Mo", 0.0], ["Si to 1 Mo and 2 Si; H to 1 Si", 0.24], ["Si to 1 Si", 0.29]], "structure_Å": "Si1 0.00 0.00 1.30; H2 0.81 -1.13 1.86; H3 -0.38 0.90 2.43; H4 0.99 1.22 0.66; Mo(s) 0.77 0.88 -1.13; Si(s) -1.92 -0.69 0.17"}, "doubts": ["Some of these results are doubtful; see the notes after them."], "notes_on_the_results": {"doubts": ["In DFT 2 of its 5 starts didn't stay whole, and the lowest of those became SiH2* + H*, so this minimum may be a high and short-lived one, whose energy is no guide to how strongly the face binds it."]}, "run_times": ["a search for a fragment's poses with the learned potential PET-MAD (64 atoms): 103 s on 16 vCPUs (Intel Xeon).", "relaxations with a learned potential, and not DFT (64 atoms): 11 s on one shared H100.", "rev-vdW-DF2 relaxation of a slab, 6 runs (60 to 64 atoms): 35 to 186 s each on 16 vCPUs (AMD EPYC, Intel Xeon).", "rev-vdW-DF2 single point on a slab, with a search for lower electronic states, 3 runs (60 to 64 atoms): 17 to 202 s each on 16 vCPUs (AMD EPYC).", "r²SCAN+rVV10 single point on a slab, with a search for lower electronic states, 2 runs (60 to 64 atoms): 61 to 62 s each on 16 vCPUs (AMD EPYC).", "optB88-vdW single point on a slab, with a search for lower electronic states, 2 runs (60 to 64 atoms): 26 to 101 s each on 16 vCPUs (AMD EPYC, Intel Xeon).", "RPBE single point on a slab, with a search for lower electronic states, 2 runs (60 to 64 atoms): 23 to 34 s each on 16 vCPUs (Intel Xeon).", "rev-vdW-DF2 force constants of an adsorbate by finite differences in the DFT code (64 atoms): 184 s on 16 vCPUs (AMD EPYC)."]}